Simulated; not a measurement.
{"formula": "GeP2", "space_group": "Pbam", "property": "lattice thermal conductivity", "of": {"temperature_K": 600}, "method": {"name": "the phonons' Boltzmann equation with three-phonon, four-phonon and isotope scattering, and wave-like tunnelling between branches, on forces from r²SCAN+rVV10", "program": "The DFT code, phono3py 4.13 and FourPhonon 1.3, with our own scripts for the force constants", "known_error": "In our test of r²SCAN+rVV10 near 300 K on 14 crystals of layers or chains, and none of molecules, it was typically a factor of 1.4 from the measured value, and mostly too high."}, "notes": ["The conductivity is a mean over directions, for the perfect lattice as it is at 0 K, whether or not that survives to this temperature.", "The force constants were fitted to the forces in 58 randomly displaced supercells, with Born charges found by perturbation theory with r²SCAN.", "Across weak bonds the value is the least sure: in three layered crystals, other random supercells moved it by 11 to 24%, and the ratio of the best direction to the worst by up to 37%.", "The strongest bonds set the cubic forces' share, which says little of a loosely held atom.", "The carriers' medians are weighted by the heat that each mode carries, and that of the free path needn't be the product of the other two. These medians follow whichever modes still carry the heat, so more scattering can raise them.", "The carriers' speed along a direction is only its part that way, and the figures that name no direction are of the mean.", "Branches are counted from the lowest at each wavevector.", "The phonons' mesh has 255 wavevectors, and a listed mode's share of the heat is that of all its equivalent wavevectors together. The modes nearest Γ also stand for the longer waves that the mesh misses, so their shares, and those of the lowest frequencies, depend on the mesh.", "Tunnelling between branches is in the conductivity, and is left out of the shares of the heat and of the medians.", "The grains' walls are taken to scatter every phonon. The values by axis within one grain include tunnelling.", "An element's sites are numbered in the order in which the structure lists them.", "Wavevectors q are in the reciprocal axes of the conventional cell.", "The remaining notes are on the crystal's structure and ground state.", "The gap in r²SCAN+rVV10 is typically 20 to 30% too narrow, by our tests."], "caution": "The crystal's structure or ground state is in some doubt; see the notes after the results.", "structure": {"cell": {"a": 10.056, "b": 14.477, "c": 3.504}, "sites": [["Ge", "4g", 0.0849, 0.1429, 0], ["Ge", "4h", 0.1978, 0.7686, 0.5], ["P", "4g", 0.1561, 0.2957, 0], ["P", "4g", 0.2242, 0.5486, 0], ["P", "4h", 0.0542, 0.8959, 0.5], ["P", "4h", 0.1123, 0.6121, 0.5]], "relaxed_in": "r²SCAN+rVV10", "starting_structure": "a guess, made by putting other elements into another crystal's structure, and relaxing or resizing it with learned potentials"}, "values": {"conductivity_W_per_m_K": 10, "conductivity_by_axis_W_per_m_K": {"a": 3.9, "b": 1.3, "c": 26}, "isotopically_pure_conductivity_W_per_m_K": 11, "conductivity_in_100_nm_grains_W_per_m_K": 7.0, "conductivity_by_axis_within_one_100_nm_grain_W_per_m_K": {"a": 2.7, "b": 0.71, "c": 18}, "frequency_below_which_heat_is_carried_in_100_nm_grains_cm-1": {"50%": 94, "90%": 180}, "percent_of_heat_by_the_lowest_three_branches_in_100_nm_grains": 21, "lattice_thermal_diffusivity_mm2_per_s": 5.4, "isochoric_heat_capacity_MJ_per_m3_K": 1.88, "heat_carriers": {"median_free_path_nm": 40, "median_speed_km_per_s": 2.4, "median_lifetime_ps": 13, "percent_of_heat_capacity_that_carries_half_the_heat": 4.1}, "heat_carriers_along_the_best_direction": {"median_speed_km_per_s": 2.5, "median_lifetime_ps": 13, "percent_of_heat_capacity_that_carries_half_the_heat": 3.7}, "heat_carriers_along_the_worst_direction": {"median_speed_km_per_s": 0.93, "median_lifetime_ps": 23, "percent_of_heat_capacity_that_carries_half_the_heat": 0.32}, "frequency_below_which_heat_is_carried_cm-1": {"50%": 81, "90%": 168}, "percent_of_heat_by_frequency_cm-1": {"0 to 25": 8, "25 to 50": 18, "50 to 75": 18, "75 to 100": 15, "100 to 125": 13, "125 to 150": 13, "150 to 175": 6, "175 to 200": 3, "200 to 225": 3, "over 225": 3}, "percent_of_heat_by_branch": {"1": 10, "2": 10, "3": 6, "4": 6, "5": 8, "6": 4, "7 to 72": 56}, "modes_that_carry_the_most_heat": [{"branch": 5, "at": "q = (0, 1/3, 1/17)", "equivalent_wavevectors": 4, "frequency_cm-1": 41, "speed_km_per_s": 5.9, "lifetime_ps": 26, "percent_of_heat": 2.3}, {"branch": 5, "at": "q = (1/5, 1/3, 1/17)", "equivalent_wavevectors": 8, "frequency_cm-1": 49, "speed_km_per_s": 4.9, "lifetime_ps": 20, "percent_of_heat": 2.2}, {"branch": 4, "at": "q = (1/5, 0, 1/17)", "equivalent_wavevectors": 4, "frequency_cm-1": 46, "speed_km_per_s": 5.4, "lifetime_ps": 24, "percent_of_heat": 1.6}, {"branch": 2, "at": "q = (0, 0, 1/17)", "equivalent_wavevectors": 2, "frequency_cm-1": 20, "speed_km_per_s": 3.6, "lifetime_ps": 100, "percent_of_heat": 1.4}, {"branch": 3, "at": "q = (1/5, 0, 0)", "equivalent_wavevectors": 2, "frequency_cm-1": 22, "speed_km_per_s": 3.2, "lifetime_ps": 75, "percent_of_heat": 1.1}, {"branch": 6, "at": "q = (1/5, 1/3, 1/17)", "equivalent_wavevectors": 8, "frequency_cm-1": 52, "speed_km_per_s": 4.1, "lifetime_ps": 17, "percent_of_heat": 0.9}, {"branch": 2, "at": "q = (1/5, 0, 1/17)", "equivalent_wavevectors": 4, "frequency_cm-1": 21, "speed_km_per_s": 2.7, "lifetime_ps": 56, "percent_of_heat": 0.9}, {"branch": 9, "at": "q = (2/5, 1/3, 1/17)", "equivalent_wavevectors": 8, "frequency_cm-1": 64, "speed_km_per_s": 3.9, "lifetime_ps": 15, "percent_of_heat": 0.8}], "heat_capacity_weighted_anharmonic_linewidth_percent_of_frequency": 0.89, "cubic_forces_at_classical_thermal_displacements_percent_of_harmonic": 19, "four_phonon_percent_of_heat_carrying_phonons_scattering": 13, "tunnelling_percent_of_conductivity": 1}, "ground_state": {"method": "r²SCAN+rVV10", "program": "dft", "energy_above_hull_meV_per_atom": 3, "magnetic_order": "none"}, "notes_on_the_results": {"notes": ["The conductivity would be 22% higher without four-phonon scattering, and 16% lower in the relaxation-time approximation.", "Our own correction for the longest sound waves, which phono3py's mesh samples poorly, gives 6% of the conductivity.", "By the fitted force constants, the lowest optical mode at Γ is 28 cm⁻¹, moving the atoms mostly along c, with 56% of its kinetic energy on Ge (29% on Ge2 and 27% on Ge1) and 44% on P (12% on P1 and 11% on P3); and the lowest mode of the waves that double the cell, at q = (0, 1/2, 0), is 19 cm⁻¹, moving the atoms mostly along c, with 55% of its kinetic energy on Ge (28% on Ge2 and 27% on Ge1) and 45% on P (12% on P1 and 11% on P3). Under 40 cm⁻¹ the fit can be off by tens of cm⁻¹, and can hide a weak instability. A mode can be low because its atoms are heavy, so these shares needn't show which atom is held most loosely.", "A separate calculation of its harmonic spectrum, by frozen waves, found no imaginary mode at its own wavevectors.", "The remaining notes are on the crystal's structure and ground state.", "Learned potentials relaxed some other structures of this formula and put them higher, and DFT didn't calculate them, so one may still be lower."]}, "run_times": {"this_property": ["Drawing of randomly displaced supercells: 1 s on 4 vCPUs (AMD EPYC).", "r²SCAN+rVV10 single point, 62 runs: from 12 s (72 atoms, 5 k-points) to 58 s (120 atoms, 12 k-points) on 16 vCPUs (AMD EPYC), summing to 24 min.", "r²SCAN DFPT permittivity and Born charges with their ground state (24 atoms, 60 k-points, further k-points of its own for the field's response): 90 s on 16 vCPUs (AMD EPYC).", "phono3py and FourPhonon, phonon Boltzmann transport with three-phonon scattering and randomly sampled four-phonon processes, after a fit of force constants to given forces (24 atoms, 255 three-phonon q-points): 4.7 min on 16 vCPUs (AMD EPYC).", "Together these used 8.0 vCPU-hours."]}}